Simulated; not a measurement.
{"formula": "ScPdZn", "space_group": "Cmcm", "property": "electric field gradients and quadrupole couplings", "method": {"name": "r²SCAN", "program": "dft", "known_error": "In our tests on 74 crystals, 83 quadrupole couplings of various elements lay typically 10% from the measured ones, and within 25% four times in five, though small ones can be far off."}, "notes": ["The gradients are for atoms at rest. Vzz is the tensor's principal value of largest size. A coupling is the size of eQVzz/h, for the isotope's tabulated quadrupole moment Q (Stone, IAEA, INDC(NDS)-0833, 2021)."], "caution": "Some of these results are doubtful; see the notes after them.", "structure": {"cell": {"a": 4.268, "b": 9.131, "c": 5.252}, "sites": [["Sc", "4c", 0, 0.2929, 0.25], ["Pd", "4c", 0, 0.5961, 0.25], ["Zn", "4a", 0, 0, 0]], "relaxed_in": "r²SCAN", "starting_structure": "a calculated one from the Materials Project"}, "values": {"sites": {"Sc": {"Vzz_1e21_V_per_m2": 1.42, "asymmetry": 0.17, "Vzz_axis": "along a", "isotope": "45Sc", "quadrupole_coupling_size_MHz": 7.55, "highest_NQR_line_MHz": 1.61}, "Pd": {"Vzz_1e21_V_per_m2": null}, "Zn": {"Vzz_1e21_V_per_m2": 6.68, "asymmetry": 0.52, "isotope": "67Zn", "quadrupole_coupling_size_MHz": 19.7, "highest_NQR_line_MHz": 5.64}}}, "ground_state": {"method": "r²SCAN", "program": "dft", "energy_above_hull_meV_per_atom": 0, "magnetic_order": "none"}, "notes_on_the_results": {"notes": ["In 10²¹ V/m², Vzz comes out as +4.97 (asymmetry 0.61) at Pd. That isn't given as a value, since it's what is left of large parts that cancel, on which our codes have disagreed.", "At Zn, a coarser mesh of k-points may change the gradient by up to a quarter, or by 0.04 × 10²¹ V/m² where it is small.", "The remaining notes are on the crystal's structure and ground state.", "Learned potentials relaxed some other structures of this formula and put them higher, and DFT didn't calculate them, so one may still be lower."]}, "run_times": {"this_property": ["r²SCAN single point with electric field gradients (6 atoms, 3,840 k-points): 10 s on 16 vCPUs (AMD EPYC).", "r²SCAN single point with electric field gradients (6 atoms, 1,764 k-points): 18 s on 4 vCPUs (AMD EPYC).", "Together these used 3.9 vCPU-minutes."]}}